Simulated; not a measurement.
{"formula": "LuVO4", "space_group": "I4_1/amd", "property": "the optical frequencies, with the atoms that move in each", "method": {"name": "lattice dynamics at Γ, starting from the crystal as relaxed in HSE06", "program": "our DFT code", "run_in": "HSE06", "as_run": ["Our DFT code calculated the vibrations at Γ by perturbation theory in HSE06, for the relaxed crystal. The force constants come from a coarser k-mesh than usual, and are corrected by the change that r²SCAN shows between the two."], "in_general": "The harmonic frequencies at the zone centre of the primitive cell are calculated in the ground state's own method and magnetic order, for a metal or an insulator. They leave out the longitudinal shift, anharmonicity and the rest of the zone, so they can't show that a crystal is stable. Against 15 or more crystals' measurements, r²SCAN's and HSE06's highest frequency was typically 2 or 3% off, more if soft. Our DFT code gives the force constants, or VASP the forces on displaced atoms, from which our own scripts take them. The scripts impose the crystal's symmetry and the acoustic sum rule, and find the modes."}, "notes": ["Our DFT code calculated the vibrations at Γ by perturbation theory in HSE06, for the relaxed crystal. The force constants come from a coarser k-mesh than usual, and are corrected by the change that r²SCAN shows between the two."], "values": {"lowest_optical_vibration_at_Γ_in_cm⁻¹": 105, "highest_vibration_at_Γ_without_the_longitudinal_shift_in_cm⁻¹": 945}, "structure": {"origin_choice": 2, "cell": {"a": 7.035, "c": 6.21}, "sites": [["Lu", "4a", 0, 0.75, 0.125], ["V", "4b", 0, 0.25, 0.375], ["O", "16h", 0, 0.0647, 0.2009]], "relaxed_in": "HSE06", "starting_structure": "a measured one from the Crystallography Open Database"}, "notes_on_the_results": {"notes": ["Optical vibrations at Γ in cm⁻¹, each with the element that has the largest share of its kinetic energy: 105 (×2, 87% Lu), 109 (100% O), 113 (97% Lu), 163 (×2, 83% O), 177 (×2, 35% Lu), 186 (50% O), 194 (100% O), 241 (×2, 55% O), 243 (×2, 95% O), 265 (52% O), 275 (100% O), 321 (×2, 82% O), 368 (100% O), 385 (100% O), 405 (×2, 87% O), 453 (66% O), 463 (100% O), 499 (79% O), 805 (×2, 67% O), 832 (61% O), 843 (68% O), 865 (×2, 70% O), 926 (100% O), 945 (100% O). In a polar crystal these are the transverse frequencies.", "Each element's frequency in cm⁻¹, if one of its atoms moved in every primitive cell, all in step, with the other atoms held, as a root mean square over sites and directions: Lu 129, V 526 and O 512. The root mean square of all the frequencies at Γ, with the three acoustic ones as zero, is 473 cm⁻¹."]}, "run_times": {"this_calculation": ["Our DFT code, HSE06 DFPT Γ-point phonons with their ground state (12 atoms, 32 k-points): 1.7 min on 16 vCPUs (AMD EPYC).", "Our DFT code, r²SCAN DFPT Γ-point phonons with their ground state, 2 runs (12 atoms): 43 s (32 k-points) and 63 s (4×4×4 k-mesh) on 4 vCPUs (Intel Xeon Platinum 8488C).", "Together these used 34 vCPU-minutes."]}}